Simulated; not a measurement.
{"formula": "Ti3Se4", "space_group": "P6_3/m", "property": "dilute substitutional solute", "of": {"solute": "Fe"}, "method": {"name": "r²SCAN supercell, relaxed in a fixed cell and corrected for its strain", "program": "dft", "known_error": "In pure non-magnetic metals, plain r²SCAN missed 22 measured heats of solution by 0.13 eV on average and up to 0.5, 32 changes of volume by 0.6 Å³ and up to 3.8, with transition metals' the worst, and 18 bindings with a vacancy by 0.07 eV and up to 0.2, and all three heats at saturation were 0.3 to 0.7 eV too high; no compound was checked; no magnet was checked in this functional."}, "notes": ["An element's sites are numbered in the order in which the structure lists them.", "The remaining notes are on the crystal's structure and ground state.", "Without a U, r²SCAN can turn an insulating sulfide or selenide with moments into a metal, as r²SCAN did GaV₄S₈ in our tests, though most such metals had no gap in HSE06 either."], "caution": "The crystal's structure or ground state is in some doubt; see the notes after the results.", "values": {"heat_of_solution_from_its_element_eV": null, "heat_of_solution_at_saturation_eV": null, "change_of_volume_Å3_per_solute_atom": null}, "structure": {"cell": {"a": 9.889, "c": 3.606}, "sites": [["Ti", "6h", 0.4881, 0.1279, 0.25], ["Se", "2c", "1/3", "2/3", 0.25], ["Se", "6h", 0.3506, 0.3018, 0.25]], "relaxed_in": "r²SCAN", "starting_structure": "a calculated one from the Materials Project"}, "ground_state": {"method": "r²SCAN", "program": "dft", "energy_above_hull_meV_per_atom": 0, "magnetic_order": "ferrimagnetic", "kind_of_order_is_decided_in_this_method": false}, "notes_on_the_results": {"notes": ["One atom of Fe took the place of one of Ti or Se in a ferrimagnetic supercell of 56 atoms that repeats every 9.9 Å, and the atoms were relaxed in the fixed cell. Each of seven unlike sites was calculated.", "With the Fe on Ti or Ti, a check fails. It changes the moments of atoms over 5.0 Å away by up to 0.6 μB, so the supercell has left the crystal's magnetic state. With the Fe on Ti, a check fails. It changes the moments of atoms over 5.2 Å away by up to 0.7 μB, so the supercell has left the crystal's magnetic state. So the numbers below are only as calculated, and none counts as a value.", "Its heat of solution on Ti is 0.55 eV, counted from ferromagnetic bcc Fe (space group Im-3m). That is for the growth of the host that favours the solute most, with a chemical potential, counted from the element at 0 K, of −1.53 eV for Ti, in equilibrium with solid Ti₂Se₃ from OQMD. The heat would be 0.57 eV on Ti, 0.69 eV on Ti, 2.33 eV on Se1, 2.67 eV on Se2, 2.73 eV on Se2 and 2.74 eV on Se2, in the growth that favours each. So those differences needn't be site preferences. The Fe prefers the site of Ti to that of Se1 by 2.43 eV where the host is grown poorest in Ti, and the site of Ti to that of Se1 by 0.93 eV where it is poorest in Se. None of the compounds of Fe that were calculated would form first in that growth, so the heat at saturation is the same. The higher the heat at saturation, the less dissolves. r²SCAN puts the magnetic metal Fe too low in energy beside many of its compounds, so a heat that is counted from it may be some tenths of an eV too high, above all where the solute loses its moment.", "With the Fe on Ti, relaxing moves the nearest atoms: 6 Se by between 0.03 Å inwards and 0.13 Å outwards. The Fe ends 0.34 Å off the site, and as nearest neighbours has 6 Se at 2.46 to 2.98 Å and 2 Ti at 2.89 Å. By the cell's stress and the host's bulk modulus, each atom of Fe would swell the crystal by 7.1 Å³, or 33% of a mean atom's volume. The Fe has a moment of 3.13 μB. A real solute's may fluctuate or be screened, which this calculation can't show, and its size and heat depend on it. The cell has a net moment of 1.19 μB, along the solute's.", "With the Fe on Se1, a check fails. It changes the moments of atoms over 5.2 Å away by up to 0.6 μB, so the supercell has left the crystal's magnetic state. With the Fe on Se2 or Se2, a check fails. It changes the moments of atoms over 5.0 Å away by up to 0.6 μB, so the supercell has left the crystal's magnetic state. With the Fe on Se2, a check fails. It changes the moments of atoms over 5.2 Å away by up to 0.7 μB, so the supercell has left the crystal's magnetic state. That bears only on a much dearer site's figure.", "No site between the atoms was calculated. Each cell was relaxed again after the Fe had been pushed 0.3 Å off its place, so that no symmetry could hold it. That gained no more than 0.02 eV. A lower form may still have been missed. Zero-point motion and the entropy of vibrations are left out.", "The remaining notes are on the crystal's structure and ground state.", "Only some starts reach its moments, and DFT often gives such a metal moments that the real one lacks, so this one's may not be real.", "In its magnetic order, a distortion strains the crystal by up to 0.3% and shifts atoms by up to 0.02 Å, which is averaged out in the structure that is given."]}, "run_times": {"this_property": ["Choice of a supercell: 2 s on 16 vCPUs (AMD EPYC).", "r²SCAN single point, 27 runs (spin-polarised): from 45 s (14 atoms, 504 k-points) to 8.4 min (56 atoms, 126 k-points) on 16 vCPUs (AMD EPYC), summing to 97 min.", "r²SCAN relaxation in a fixed cell, 23 runs (56 atoms, 16 k-points, spin-polarised): from 1.9 min (4 steps) to 5.0 min (6 steps) on 16 vCPUs (AMD EPYC), summing to 67 min.", "Together these used 44 vCPU-hours.", "Its runs, timed or not, include those on the perfect crystal, but not any shared ones behind its elements' energies and its competing phases."]}}